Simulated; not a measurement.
{"formula": "ZrNiGe", "space_group": "P2_1/m", "property": "relaxed structure and formation energy", "method": {"name": "r²SCAN", "program": "dft", "known_error": "On alloys and other crystals with few anions or none in our tests, it missed measured formation enthalpies by 0.05 eV per atom and volumes by 1.5% on average. Its competing phases and elements may have used any of our builds. Put on one zero, their energies agreed within 0.13 meV per atom in nine of ten, but about one magnetic run in fifty ended in another state."}, "notes": ["A learned potential took the relaxation's first steps, and DFT finished it. No distortion of lower symmetry was looked for, except any that an order of spins or orbitals brings, so the crystal may be unstable against one.", "The hull is built from a list of measured and predicted phases of these elements, in the same method. Most of those were relaxed by a learned potential and then loosely by DFT, which in a few left the potential's cell as it was.", "In our tests the cohesive energies of 22 transition metals missed by 0.4 eV per atom on average, and a compound carries its elements' errors in proportion.", "The states at the Fermi level are averaged over about 0.1 eV.", "A label such as Zr1 counts that element's sites, in the structure's order.", "The formation energy is relative to ω-Zr (lower in r²SCAN than its usual form), ferromagnetic fcc Ni and diamond Ge."], "caution": "Some of these results are doubtful; see the notes after them.", "structure": {"cell": {"a": 6.467, "b": 3.9, "c": 11.069, "beta": 90.04}, "sites": [["Zr", "2e", 0.0133, 0.25, 0.2997], ["Zr", "2e", 0.5148, 0.25, 0.3733], ["Zr", "2e", 0.6642, 0.25, 0.0742], ["Ni", "2e", 0.0041, 0.25, 0.9105], ["Ni", "2e", 0.1441, 0.25, 0.542], ["Ni", "2e", 0.6493, 0.25, 0.7935], ["Ge", "2e", 0.2324, 0.25, 0.0918], ["Ge", "2e", 0.2747, 0.25, 0.7527], ["Ge", "2e", 0.7686, 0.25, 0.5746]], "relaxed_in": "r²SCAN", "before_relaxation": {"source": "a calculated one from the Alexandria database", "space_group": "P2_1/m", "cell": {"a": 6.515, "b": 3.922, "c": 11.162, "beta": 90}, "sites": [["Zr", "2e", 0.0148, 0.25, 0.2987], ["Zr", "2e", 0.5168, 0.25, 0.3742], ["Zr", "2e", 0.6628, 0.25, 0.0749], ["Ni", "2e", 0.0044, 0.25, 0.9106], ["Ni", "2e", 0.1446, 0.25, 0.5417], ["Ni", "2e", 0.6481, 0.25, 0.7942], ["Ge", "2e", 0.2331, 0.25, 0.091], ["Ge", "2e", 0.2743, 0.25, 0.7524], ["Ge", "2e", 0.7676, 0.25, 0.5761]]}}, "values": {"formation_energy_eV_per_atom": -0.814, "energy_above_hull_meV_per_atom": 42, "cohesive_energy_eV_per_atom": 5.55, "band_gap_eV": 0.0, "states_at_fermi_level_per_eV_per_atom": 0.29, "unenhanced_sommerfeld_coefficient_mJ_per_K2_per_mol_of_atoms": 0.68, "density_g_per_cm3": 7.94, "volume_Å3_per_atom": 15.51, "magnetic_order": "none", "dimensions_of_bonding": 3, "is_polar": false, "nearest_neighbours_Å": {"Ni–Ge": 2.41, "Zr–Ge": 2.7}, "neighbours": {"Zr1": "5 Ge (1 at 2.70, 2 at 2.76 and 2 at 2.78 Å), 7 Ni (3 at 2.81, 2 at 3.04 and 2 at 3.10 Å) and 3 Zr (1 at 3.33, 1 at 3.34 and 1 at 3.36 Å)", "Zr2": "5 Ge (2 at 2.74, 2 at 2.76 and 1 at 2.77 Å), 5 Ni (2 at 2.89, 1 at 3.04 and 2 at 3.09 Å) and 5 Zr at 3.33 to 3.45 Å", "Zr3": "5 Ge (4 at 2.76 and 1 at 2.80 Å), 6 Ni at 2.85 to 3.17 Å and 4 Zr (2 at 3.32, 1 at 3.36 and 1 at 3.45 Å)", "Ni1": "4 Ge (1 at 2.47, 2 at 2.48 and 1 at 2.49 Å), 3 Ni (1 at 2.63 and 2 at 2.78 Å) and 5 Zr (1 at 2.85, 2 at 2.90 and 2 at 3.04 Å) [distorted cuboctahedron]", "Ni2": "4 Ge (2 at 2.41, 1 at 2.46 and 1 at 2.48 Å), 6 Zr (3 at 2.81, 1 at 3.04 and 2 at 3.09 Å) and 2 Ni at 2.85 Å", "Ni3": "4 Ge (2 at 2.45, 1 at 2.46 and 1 at 2.54 Å), 1 Ni at 2.63 Å and 7 Zr at 2.89 to 3.17 Å", "Ge1": "5 Ni (2 at 2.45, 2 at 2.48 and 1 at 2.49 Å) and 4 Zr (1 at 2.70, 2 at 2.76 and 1 at 2.80 Å)", "Ge2": "3 Ni (1 at 2.46, 1 at 2.47 and 1 at 2.48 Å) and 6 Zr at 2.76 Å", "Ge3": "4 Ni (2 at 2.41, 1 at 2.46 and 1 at 2.54 Å) and 5 Zr (2 at 2.74, 1 at 2.77 and 2 at 2.78 Å)"}, "shortest_distances_of_other_pairs_Å": {"Ge–Ge": 3.75}, "lowest_mixture_of_other_formulas": [{"formula": "Zr2NiGe2", "space_group": "C2/m", "share_of_atoms": 0.5, "formation_energy_eV_per_atom": -0.845, "structure_is_from": "Alexandria"}, {"formula": "Zr3Ni4Ge4", "space_group": "Immm", "share_of_atoms": 0.367, "formation_energy_eV_per_atom": -0.759, "structure_is_by_analogy": true}, {"formula": "ZrNi3", "space_group": "P6_3/mmc", "share_of_atoms": 0.133, "formation_energy_eV_per_atom": -0.441, "structure_is_from": "the Materials Project"}], "energy_above_that_mixture_meV_per_atom": -54}, "notes_on_the_results": {"notes": ["The crystal lies 42 meV per atom above another structure of this formula, one built by analogy with a form of ZrNiSn, in space group F-43m. That structure has a formation energy of −0.855 eV per atom and 16.8 Å³ per atom, and is listed with 3 atoms in its primitive cell. On its own mesh of k-points, that structure's gap is 0.8 eV in r²SCAN (a full calculation, which looks between those k-points, may find it up to 1 eV narrower, or closed).", "Another structure of this formula, one from the Materials Project in space group Pnma, lies 9 meV per atom below the crystal.", "No lower state came from starting with parallel spins.", "It has no gap, as the valence and conduction bands overlap, by at least 0.32 eV."]}, "run_times": {"relaxation_and_ground_state": ["The learned potential PET-OMat, first guess at the structure, which DFT may not use (18 atoms): 7 s on 4 vCPUs (Intel Xeon).", "r²SCAN single point, 2 runs (18 atoms): 36 s (112 k-points, light settings) and 83 s (30 k-points, spin-polarised) on 4 vCPUs (Intel Xeon).", "r²SCAN single point, 3 runs (18 atoms): from 22 s (112 k-points, spin-polarised, light settings) to 38 s (324 k-points) on 16 vCPUs (Intel Xeon), summing to 83 s.", "r²SCAN relaxation (18 atoms, 144 k-points, 6 steps): 33 s on 16 vCPUs (Intel Xeon).", "r²SCAN single point with band energies, 3 runs (18 atoms, 160 k-points): from 29 s (bands at 39 k-points) to 37 s (bands at 232 k-points) on 16 vCPUs (Intel Xeon), summing to 96 s.", "Together these used 65 vCPU-minutes."]}}